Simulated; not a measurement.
{"material": "amorphous SiO₂/largely crystalline HfO₂ with an oxide layer of 50% Ce and 50% Mg", "family": "dipole layers between amorphous silica and largely crystalline hafnia", "design": {"dopant": "Ce", "codopant": "Mg", "share": 50}, "added_cations_1e14_per_cm2": {"Ce": 3.63, "Mg": 3.63}, "method": "Learned potentials made this structure. NEP89 quenched the two films, and PET-MAD relaxed them, and then, with every mass set to 25 u, melted the middle of the stack at 5000 K, held it at 3200 K for 4.5 ps, cooled it to 1400 K in 9 ps and then to 100 K, and relaxed it. r²SCAN at 500 eV (PAW, Γ point, dipole correction) then relaxed it for up to 12 steps, towards 0.12 eV/Å. Atoms tagged 0 stayed where the potentials put them, and those tagged 2 moved as one body. The undoped stacks' and crystalline oxides' values were calculated beforehand in the DFT code, with the same PAW files. A threshold shift is the vacuum step of a blank, which is the same stack with a layer of HfO₂, less this stack's.", "check_against_measurements": "This method missed its check: for six elements, differences between mean shifts were 0.32 V off, where 0.25 was allowed and predicting no change gives 0.44. That supports a large change's direction, and not its size. The other quantities are unchecked. No measured shift was compared for Ce.", "limits": "There is no silicon channel, gate metal or fixed charge, and the layer was put at the interface by hand. The potentials have no explicit long-range electrostatics. PET-MAD's energies favour large dipoles more than r²SCAN's do, so it probably exaggerates differences between layers. The slab's free faces can set its gap. The melt's height is fixed by an assumed volume for each oxide, which the added thickness mostly repeats.", "note": "This is one small glass. Its step scatters from glass to glass by 0.6 to 1.2 V, depending on the layer, so only the mean of many is a prediction. A state's shares are as the DFT code divides it among the atoms, and another division would give other shares.", "zero_of_the_shifts": "The blank only adds HfO₂ to HfO₂, which should shift nothing, yet its vacuum step lies 0.26 ± 0.05 V from that of the stack with no layer, for an unknown cause. So the zero of these shifts is unsure by about that much, and those from the blank were mostly more negative than the measured ones.", "threshold_shift_of_all_cells_V": {"mean": -0.422, "standard_error": 0.064, "cells": 125, "mean_from_the_stack_with_no_layer": -0.147}, "r2SCAN": {"vacuum_step_hafnia_less_silica_eV": -1.816, "slab_gap_eV": 0.955, "highest_filled_state_shares": {"Si": 0.01, "O": 0.94, "Hf": 0.04, "Ce": 0.0, "Mg": 0.0}, "lowest_empty_state_shares": {"Si": 0.0, "O": 0.03, "Hf": 0.0, "Ce": 0.97, "Mg": 0.0}, "threshold_shift_V": -0.489, "largest_force_left_eV_per_angstrom": 0.044, "dopants": {"Ce": {"effective_coordination_number": 4.51, "oxygen_bond_angstrom": 2.189, "share_of_its_oxygens_on_Si": 0.61, "share_of_its_oxygens_on_Hf": 0.5}, "Mg": {"effective_coordination_number": 4.36, "oxygen_bond_angstrom": 2.054, "share_of_its_oxygens_on_Si": 0.72, "share_of_its_oxygens_on_Hf": 0.5}}, "Si_O_Si_bridges": 35, "oxygens_on_one_Si": 26, "O_O_bonds": 0}, "structure_from_the_learned_potentials": {"cell_angstrom": [10.5, 10.5, 29.0], "elements": "Si O Si Si Si O O Si O O Si O O O O O Si O Si O O O O Si O Si Si O O O O Si O O O Si Si Si O O O Si Si Si Si O Si O O O O O O Si O O Si O O O O O O O O O Si O O Si O O Hf Hf O O O O Hf O Hf O O O O O O O Hf O O O O Hf Hf O O O Hf Hf O O Hf Hf O O O Hf O O O O O O O Hf Hf O Hf O O O O O O O O Hf O Hf O Hf Hf O O Hf O Hf O Hf O Hf Hf O O O O O Ce Ce O Mg O O Mg Mg O O Ce O O Mg O Ce", "tags": "00010100000110000111010101100011010000111011011010101100001101001110101121222121112211121121222212212221221122112221221111221112121121122122111111111111111111111111", "positions_angstrom": [[4.517, 4.554, 6.347], [3.075, 4.313, 7.041], [4.161, 9.939, 6.365], [6.821, 9.064, 18.342], [8.043, 7.101, 6.43], [4.329, 0.54, 10.367], [4.951, 3.144, 5.691], [3.866, 0.668, 8.845], [1.1, 3.578, 8.708], [8.564, 9.489, 8.796], [5.426, 1.963, 6.708], [0.167, 8.636, 10.233], [9.522, 4.192, 13.124], [9.339, 2.092, 8.436], [1.422, 2.11, 6.6], [8.844, 5.83, 5.834], [1.598, 0.598, 7.181], [7.37, 8.572, 13.714], [4.462, 0.9, 11.939], [9.86, 0.554, 10.955], [9.036, 8.365, 6.492], [4.84, 0.482, 15.542], [6.899, 2.22, 7.274], [5.65, 6.323, 11.378], [2.257, 0.732, 8.659], [6.095, 3.304, 12.132], [9.432, 9.624, 10.245], [7.51, 6.721, 7.928], [4.508, 1.939, 8.062], [8.569, 0.456, 6.539], [3.986, 6.534, 14.524], [3.572, 7.647, 13.362], [5.689, 4.797, 7.454], [4.465, 7.328, 17.293], [2.621, 10.382, 6.145], [6.006, 6.187, 8.227], [9.541, 4.578, 6.549], [8.461, 1.982, 7.054], [5.597, 6.195, 9.77], [7.069, 2.538, 11.161], [8.137, 9.345, 11.307], [9.264, 9.726, 7.329], [1.942, 5.6, 16.161], [4.678, 6.297, 16.024], [1.624, 3.633, 7.154], [4.568, 2.554, 12.091], [9.927, 1.018, 14.895], [5.227, 0.574, 5.893], [4.478, 7.242, 12.032], [0.638, 4.596, 6.29], [5.805, 0.325, 12.635], [5.017, 7.252, 7.506], [2.017, 7.622, 12.936], [8.031, 8.067, 12.33], [9.304, 4.631, 8.183], [4.519, 5.859, 5.356], [5.155, 7.275, 5.879], [0.322, 10.137, 7.373], [9.535, 7.482, 12.484], [4.007, 9.051, 14.061], [6.736, 7.377, 5.495], [6.586, 3.28, 13.654], [4.384, 8.617, 5.458], [4.37, 9.854, 8.004], [5.48, 4.818, 11.93], [2.378, 9.892, 16.566], [0.1, 4.008, 11.959], [8.979, 3.137, 6.032], [9.461, 7.771, 15.404], [10.008, 3.449, 9.068], [1.29, 5.256, 17.608], [9.072, 7.564, 17.955], [3.512, 2.75, 22.123], [1.635, 6.476, 19.531], [8.755, 1.339, 21.638], [3.514, 1.378, 23.598], [1.764, 3.868, 21.821], [0.797, 0.485, 14.137], [0.013, 2.753, 22.119], [0.026, 2.535, 20.015], [6.951, 3.549, 18.246], [7.95, 10.079, 18.844], [5.26, 1.339, 21.637], [3.51, 6.637, 23.569], [0.173, 0.144, 18.914], [3.362, 5.241, 19.528], [7.101, 2.279, 19.948], [1.767, 9.124, 21.809], [5.218, 6.28, 19.48], [3.032, 2.25, 14.897], [7.012, 4.198, 23.642], [10.478, 7.625, 20.084], [3.509, 4.195, 23.644], [0.015, 8.008, 22.09], [5.26, 5.346, 23.207], [8.76, 3.865, 21.827], [6.971, 8.62, 16.772], [3.518, 9.434, 23.628], [8.765, 0.083, 23.215], [3.499, 9.011, 18.121], [5.26, 3.866, 21.832], [0.014, 4.198, 23.636], [7.015, 8.004, 22.094], [8.047, 6.727, 16.385], [0.011, 6.638, 23.561], [5.258, 6.593, 21.615], [5.175, 2.406, 18.116], [8.806, 6.315, 19.527], [5.269, 9.122, 21.812], [1.764, 6.597, 21.611], [1.452, 4.694, 14.897], [5.374, 4.894, 18.039], [7.009, 1.38, 23.599], [0.016, 9.435, 23.628], [0.014, 1.379, 23.589], [8.887, 1.137, 19.535], [3.516, 8.005, 22.091], [7.009, 6.638, 23.57], [8.27, 3.398, 14.731], [1.75, 7.956, 18.21], [3.521, 5.08, 16.389], [6.808, 7.788, 19.458], [8.756, 6.594, 21.612], [7.019, 9.434, 23.633], [8.822, 5.321, 15.183], [3.422, 2.574, 20.016], [5.404, 9.824, 18.52], [1.764, 5.346, 23.2], [1.751, 2.697, 17.99], [7.009, 2.751, 22.124], [3.184, 0.027, 19.356], [2.937, 0.176, 14.787], [8.762, 5.345, 23.202], [0.925, 5.403, 11.913], [10.484, 5.118, 19.701], [5.267, 0.083, 23.216], [1.768, 1.341, 21.636], [10.428, 3.733, 18.236], [8.764, 9.123, 21.81], [1.768, 0.084, 23.214], [3.636, 7.758, 19.91], [1.724, 1.305, 19.52], [3.667, 3.65, 18.274], [7.026, 5.254, 19.841], [8.638, 5.068, 17.819], [1.46, 7.066, 15.74], [8.87, 2.484, 18.101], [6.225, 6.081, 15.775], [6.432, 10.131, 14.755], [0.116, 8.955, 17.104], [9.545, 10.459, 16.063], [0.992, 0.871, 12.134], [1.208, 2.842, 12.294], [7.106, 6.901, 11.728], [8.009, 0.989, 11.872], [5.048, 1.082, 19.595], [9.992, 2.517, 15.5], [3.004, 0.605, 12.622], [2.951, 3.632, 13.55], [7.169, 3.204, 16.316], [8.586, 1.159, 13.879], [0.806, 7.317, 11.395], [9.794, 3.616, 10.619], [10.454, 6.324, 14.093]]}, "structure_after_r2SCAN": {"cell_angstrom": [10.5, 10.5, 29.0], "elements": "Si O Si Si Si O O Si O O Si O O O O O Si O Si O O O O Si O Si Si O O O O Si O O O Si Si Si O O O Si Si Si Si O Si O O O O O O Si O O Si O O O O O O O O O Si O O Si O O Hf Hf O O O O Hf O Hf O O O O O O O Hf O O O O Hf Hf O O O Hf Hf O O Hf Hf O O O Hf O O O O O O O Hf Hf O Hf O O O O O O O O Hf O Hf O Hf Hf O O Hf O Hf O Hf O Hf Hf O O O O O Ce Ce O Mg O O Mg Mg O O Ce O O Mg O Ce", "tags": "00010100000110000111010101100011010000111011011010101100001101001110101121222121112211121121222212212221221122112221221111221112121121122122111111111111111111111111", "positions_angstrom": [[4.517, 4.554, 6.347], [3.075, 4.313, 7.041], [4.161, 9.939, 6.365], [6.31, 8.356, 18.318], [8.043, 7.101, 6.43], [4.231, 0.434, 10.389], [4.951, 3.144, 5.691], [3.866, 0.668, 8.845], [1.1, 3.578, 8.708], [8.564, 9.489, 8.796], [5.426, 1.963, 6.708], [-0.008, 8.348, 10.281], [9.317, 3.663, 13.157], [9.339, 2.092, 8.436], [1.422, 2.11, 6.6], [8.844, 5.83, 5.834], [1.598, 0.598, 7.181], [7.184, 8.297, 13.683], [4.253, 0.562, 12.002], [9.626, 0.225, 11.144], [9.036, 8.365, 6.492], [4.492, 0.052, 15.6], [6.899, 2.22, 7.274], [5.517, 6.01, 11.352], [2.257, 0.732, 8.659], [5.824, 3.001, 12.073], [9.279, 9.362, 10.289], [7.51, 6.721, 7.928], [4.508, 1.939, 8.062], [8.569, 0.456, 6.539], [3.641, 5.993, 14.433], [3.399, 7.249, 13.365], [5.689, 4.797, 7.454], [3.985, 6.666, 17.236], [2.621, 10.382, 6.145], [6.006, 6.187, 8.227], [9.541, 4.578, 6.549], [8.461, 1.982, 7.054], [5.583, 6.208, 9.762], [6.795, 2.113, 11.217], [7.909, 8.932, 11.22], [9.264, 9.726, 7.329], [1.533, 4.949, 16.116], [4.257, 5.688, 15.962], [1.624, 3.633, 7.154], [4.312, 2.218, 12.249], [9.664, 0.659, 15.04], [5.227, 0.574, 5.893], [4.348, 6.887, 12.067], [0.638, 4.596, 6.29], [5.581, -0.032, 12.719], [5.017, 7.252, 7.506], [1.87, 7.425, 12.946], [7.848, 7.726, 12.324], [9.304, 4.631, 8.183], [4.519, 5.859, 5.356], [5.155, 7.275, 5.879], [0.322, 10.137, 7.373], [9.366, 7.203, 12.542], [3.902, 8.567, 14.192], [6.736, 7.377, 5.495], [6.302, 3.204, 13.584], [4.384, 8.617, 5.458], [4.37, 9.854, 8.004], [5.228, 4.443, 11.593], [2.016, 9.275, 16.52], [-0.05, 3.661, 12.034], [8.979, 3.137, 6.032], [9.036, 7.23, 15.507], [10.008, 3.449, 9.068], [0.917, 4.51, 17.533], [8.543, 6.857, 18.001], [2.987, 1.977, 22.085], [1.127, 5.739, 19.473], [8.23, 0.566, 21.6], [2.989, 0.604, 23.56], [1.24, 3.095, 21.783], [0.536, 0.205, 14.242], [-0.512, 1.98, 22.081], [-0.497, 1.779, 19.946], [6.417, 2.819, 18.145], [7.488, 9.334, 18.796], [4.736, 0.566, 21.599], [2.985, 5.864, 23.531], [-0.334, -0.58, 18.877], [2.858, 4.503, 19.497], [6.553, 1.518, 19.893], [1.242, 8.351, 21.771], [4.714, 5.537, 19.451], [2.743, 1.778, 14.918], [6.488, 3.425, 23.604], [9.975, 6.846, 20.051], [2.984, 3.422, 23.606], [-0.509, 7.234, 22.052], [4.736, 4.573, 23.169], [8.236, 3.092, 21.789], [6.508, 7.972, 16.732], [2.994, 8.66, 23.59], [8.24, -0.69, 23.177], [2.986, 8.309, 18.1], [4.736, 3.092, 21.794], [-0.51, 3.425, 23.598], [6.49, 7.231, 22.056], [7.597, 6.084, 16.394], [-0.513, 5.864, 23.523], [4.733, 5.82, 21.577], [4.652, 1.693, 18.047], [8.336, 5.507, 19.488], [4.745, 8.349, 21.774], [1.24, 5.824, 21.573], [1.029, 4.077, 14.841], [4.842, 4.178, 17.978], [6.485, 0.606, 23.561], [-0.508, 8.662, 23.59], [-0.51, 0.606, 23.551], [8.342, 0.44, 19.52], [2.992, 7.232, 22.053], [6.485, 5.865, 23.532], [7.888, 2.913, 14.715], [1.226, 7.268, 18.175], [3.124, 4.433, 16.207], [6.245, 7.071, 19.4], [8.232, 5.821, 21.574], [6.494, 8.661, 23.595], [8.467, 4.799, 15.151], [2.913, 1.843, 19.962], [4.905, 9.141, 18.462], [1.239, 4.573, 23.162], [1.267, 1.932, 17.924], [6.485, 1.978, 22.086], [2.661, -0.715, 19.367], [2.651, -0.33, 14.839], [8.237, 4.572, 23.164], [0.728, 5.093, 12.12], [10.0, 4.343, 19.515], [4.743, -0.69, 23.178], [1.244, 0.568, 21.598], [9.924, 2.923, 17.993], [8.24, 8.35, 21.772], [1.243, -0.69, 23.176], [3.121, 7.01, 19.865], [1.222, 0.591, 19.5], [3.138, 2.932, 18.234], [6.524, 4.496, 19.772], [8.098, 4.363, 17.704], [1.102, 6.429, 15.709], [8.308, 1.762, 18.077], [5.8, 5.425, 15.753], [6.074, 9.634, 14.849], [-0.462, 8.36, 17.211], [9.221, 9.988, 16.061], [0.778, 0.532, 12.236], [1.091, 2.506, 12.29], [6.973, 6.435, 11.901], [7.719, 0.578, 11.963], [4.541, 0.375, 19.551], [9.676, 2.121, 15.815], [2.811, 0.127, 12.652], [2.732, 3.259, 13.676], [6.71, 2.479, 16.2], [8.374, 0.899, 13.973], [0.638, 7.058, 11.49], [9.725, 3.508, 10.612], [10.087, 5.862, 14.122]]}, "run_times": ["melt and quench of 2 cells with the learned potential PET-MAD, 64 runs (164 atoms): 2,116 to 5,305 s each on 4 vCPUs (AMD EPYC, Intel Xeon).", "r²SCAN relaxation, 128 runs (164 atoms): 418 to 20,547 s each on 16 vCPUs (AMD EPYC, Intel Xeon).", "HSE06 single point, 4 runs (164 atoms): 503 to 865 s each on 16 vCPUs (AMD EPYC, Intel Xeon)."]}